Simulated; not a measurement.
{"formula": "Pd3Cd2In", "space_group": "Cmmm", "property": "plasma frequency and Fermi velocity", "method": {"name": "r²SCAN", "program": "The DFT code and BoltzTraP2 26.3.1", "known_error": "In our tests on 28 metals, its plasma frequencies missed the measured ones by 13% in the median and were mostly too high, most of all in the magnets Fe and FeSn, at 1.7 and 2.6 times the measured."}, "notes": ["BoltzTraP2 interpolated the bands from 822 irreducible k-points. The sums over the Fermi surface are at 300 K, without spin–orbit coupling. The plasma frequency is Drude's, unscreened. All electrons are taken to have one mean free path λ, which isn't calculated. Correlations that make electrons heavier are left out."], "structure": {"cell": {"a": 4.58, "b": 13.74, "c": 3.263}, "sites": [["Pd", "2a", 0, 0, 0], ["Pd", "4i", 0, 0.3382, 0], ["Cd", "4j", 0, 0.1703, 0.5], ["In", "2c", 0.5, 0, 0.5]], "relaxed_in": "r²SCAN", "starting_structure": "a calculated one from the Alexandria database"}, "values": {"plasma_frequency_eV": 7.22, "rms_fermi_velocity_1e5_m_per_s": 10.0, "resistivity_times_mean_free_path_1e-16_ohm_m2": 9.73, "lowest_plasma_frequency_eV": 7.11, "highest_plasma_frequency_eV": 7.3, "resistivity_times_mean_free_path_along_best_axis_1e-16_ohm_m2": 9.27, "resistivity_times_mean_free_path_along_worst_axis_1e-16_ohm_m2": 10.2}, "ground_state": {"method": "r²SCAN", "program": "dft", "energy_above_hull_meV_per_atom": 2, "magnetic_order": "none"}, "notes_on_the_results": {"notes": ["The plasma frequency is 7.30 eV along a, 7.25 along c and 7.11 along b, with a root mean square of 7.22. On their own k-mesh, these sums have 0.34 states per eV and atom at the Fermi level.", "The resistivity times λ is 9.27 × 10⁻¹⁶ Ω m² along a, 9.80 along c and 10.2 along b, with a harmonic mean of 9.73."]}, "run_times": {"this_property": ["r²SCAN single point with band energies (6 atoms, 432 k-points, bands at 132 k-points): 22 s on 4 vCPUs (Intel Xeon).", "r²SCAN single point with band energies, 4 runs (6 atoms, 432 k-points): from 10 s (bands at 822 k-points) to 13 s (bands at 320 k-points) on 16 vCPUs, summing to 46 s.", "BoltzTraP2, band interpolation and Boltzmann transport, 3 runs (6 atoms, 5 bands): from 8 s (132 irreducible k-points) to 11 s (822 irreducible k-points) on 4 vCPUs (AMD EPYC), summing to 27 s.", "Together these used 16 vCPU-minutes."]}}